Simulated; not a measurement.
{"formula": "TaNb2Mo2", "space_group": "Cmcm", "property": "orbital make-up of the electronic states", "method": {"name": "r²SCAN, with Löwdin's projections of the states", "program": "our DFT code", "known_error": "In our tests on 61 crystals, our DFT code and VASP agreed within 0.05 eV on a centre and 1 point on a share nine times in ten, but another choice of orbitals often changes a share by 10 to 60% of itself, and typically moves a centre by 0.1 eV, or by 0.3 for an early metal's d and 0.7 for a metal's p."}, "notes": ["Our DFT code projects the states on free atoms' orbitals, made orthogonal by Löwdin's method, and our own script averages over energy, so counts and shares are approximate.", "A shell's centre is the mean energy of the middle 80% of its filled states, over all its element's atoms, and its marks are the means around their 10% and 90% points. Its count includes its share of the bonds, so a formally empty shell has one too.", "Energies are from the Fermi level, and states are counted down to −17 eV. A shell may have gaps between its marks, so its centre is a mean and needn't be a level. Weight in a distant band can pull a mark far out, and the centre too.", "Densities of states are of both spins, and are converged to about 5%, except beside narrow peaks and in dips. Those at the Fermi level are averaged over about 0.1 eV, so beside a steep edge they take in its tail.", "The rest of the states lies in shells that aren't named, such as most elements' outer s, or in no orbital, as between the atoms. Most metals' empty p shells aren't projected on, so their neighbours' counts and shares take in part of that weight.", "These states are calculated without spin–orbit coupling, which would split Ta 5d."], "structure": {"cell": {"a": 3.231, "b": 22.775, "c": 4.597}, "sites": [["Ta", "4c", 0, 0.1471, 0.25], ["Nb", "4c", 0, 0.7534, 0.25], ["Nb", "4c", 0, 0.9503, 0.25], ["Mo", "4c", 0, 0.3508, 0.25], ["Mo", "4c", 0, 0.5492, 0.25]], "relaxed_in": "r²SCAN", "starting_structure": "a calculated one from the Alexandria database"}, "values": {"filled_shells": {"Ta 5d": {"electrons_per_atom": 3.9, "centre_eV": -1.96, "lower_mark_eV": -3.7, "upper_mark_eV": -0.4}, "Nb 4d": {"electrons_per_atom": 4.2, "centre_eV": -1.93, "lower_mark_eV": -3.7, "upper_mark_eV": -0.4}, "Mo 4d": {"electrons_per_atom": 5.3, "centre_eV": -1.93, "lower_mark_eV": -3.7, "upper_mark_eV": -0.5}}, "states_at_the_fermi_level_per_eV_per_atom": 0.75, "mean_states_per_eV_per_atom_in_ranges_from_the_fermi_level": {"−1.5 to 0 eV": 1.3, "−0.3 to 0 eV": 1.0, "0 to 0.3 eV": 0.62, "0 to 1.5 eV": 0.46}, "shares_at_the_fermi_level_percent": {"Mo 4d": 35, "Nb 4d": 34, "Ta 5d": 14, "the rest": 17}, "states_at_the_fermi_level_per_eV_per_atom_of_its_element": {"Ta 5d": 0.54, "Nb 4d": 0.64, "Mo 4d": 0.67}}, "ground_state": {"method": "r²SCAN", "program": "our DFT code", "energy_above_hull_meV_per_atom": 9, "magnetic_order": "none"}, "notes_on_the_results": {"notes": ["Within 1.5 eV of the Fermi level the density of states, per eV and atom and averaged over about 0.1 eV, is highest (1.72) at −0.65 eV. It stays above half of that from −2.28 to −0.08 eV, which reaches beyond those 1.5 eV. Within 1.5 eV of the Fermi level it is lowest (0.35) at +1.00 eV."]}, "run_times": {"this_property": ["Our DFT code, r²SCAN single point with density of states (10 atoms, 968 k-points, 6,174-point k-mesh for the density of states): 63 s on 16 vCPUs (AMD EPYC)."]}}